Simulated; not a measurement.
{"material": "amorphous SiO₂/largely crystalline HfO₂ with an oxide layer of 50% Ti and 50% U", "family": "dipole layers between amorphous silica and largely crystalline hafnia", "design": {"dopant": "U", "codopant": "Ti", "share": 50}, "added_cations_1e14_per_cm2": {"Ti": 3.63, "U": 3.63}, "method": "Learned potentials made this structure. NEP89 quenched the two films, and PET-MAD relaxed them, and then, with every mass set to 25 u, melted the middle of the stack at 5000 K, held it at 3200 K for 4.5 ps, cooled it to 1400 K in 9 ps and then to 100 K, and relaxed it. r²SCAN at 500 eV (PAW, Γ point, dipole correction) then relaxed it for up to 12 steps, towards 0.12 eV/Å. Atoms tagged 0 stayed where the potentials put them, and those tagged 2 moved as one body. The undoped stacks' and crystalline oxides' values were calculated beforehand in the DFT code, with the same PAW files. A threshold shift is the vacuum step of a blank, which is the same stack with a layer of HfO₂, less this stack's.", "check_against_measurements": "This method missed its check: for six elements, differences between mean shifts were 0.32 V off, where 0.25 was allowed and predicting no change gives 0.44. That supports a large change's direction, and not its size. The other quantities are unchecked. Measured with Ti alone, in other stacks: about +0.25 V for 1 nm of its oxide (Maeng et al., Applied Physics Letters 96, 082905, 2010). No measured shift was compared for U.", "limits": "There is no silicon channel, gate metal or fixed charge, and the layer was put at the interface by hand. The potentials have no explicit long-range electrostatics. PET-MAD's energies favour large dipoles more than r²SCAN's do, so it probably exaggerates differences between layers. The slab's free faces can set its gap. The melt's height is fixed by an assumed volume for each oxide, which the added thickness mostly repeats.", "note": "This is one small glass. Its step scatters from glass to glass by 0.6 to 1.2 V, depending on the layer, so only the mean of many is a prediction. A state's shares are as the DFT code divides it among the atoms, and another division would give other shares.", "zero_of_the_shifts": "The blank only adds HfO₂ to HfO₂, which should shift nothing, yet its vacuum step lies 0.26 ± 0.05 V from that of the stack with no layer, for an unknown cause. So the zero of these shifts is unsure by about that much, and those from the blank were mostly more negative than the measured ones. This layer's mean shift is negative from the blank and positive from the stack with no layer, so the calculation doesn't show which way it moves a threshold.", "threshold_shift_of_all_cells_V": {"mean": -0.193, "standard_error": 0.068, "cells": 116, "mean_from_the_stack_with_no_layer": 0.072}, "r2SCAN": {"vacuum_step_hafnia_less_silica_eV": -1.401, "slab_gap_eV": 1.943, "highest_filled_state_shares": {"O": 0.82, "Si": 0.0, "Hf": 0.03, "U": 0.15, "Ti": 0.0}, "lowest_empty_state_shares": {"O": 0.08, "Si": 0.0, "Hf": 0.0, "U": 0.92, "Ti": 0.0}, "threshold_shift_V": -0.421, "largest_force_left_eV_per_angstrom": 0.103, "dopants": {"Ti": {"effective_coordination_number": 4.51, "oxygen_bond_angstrom": 1.865, "share_of_its_oxygens_on_Si": 0.53, "share_of_its_oxygens_on_Hf": 0.42}, "U": {"effective_coordination_number": 4.37, "oxygen_bond_angstrom": 2.015, "share_of_its_oxygens_on_Si": 0.32, "share_of_its_oxygens_on_Hf": 0.37}}, "Si_O_Si_bridges": 40, "oxygens_on_one_Si": 16, "O_O_bonds": 0}, "structure_from_the_learned_potentials": {"cell_angstrom": [10.5, 10.5, 30.0], "elements": "O O Si O O O O O O Si Si Si Si O O Si O Si O O O Si Si O O Si O O Si O O O O Si O Si Si O O Si O O O O O O O O Si O O O Si O O O O Si Si Si Si O Si Si O O O O O Si O O Hf O O Hf O Hf Hf O O O Hf Hf O O Hf O Hf O Hf O O O Hf O Hf O O O O O Hf O O O O O O O O O O O O O O O O Hf O O Hf Hf O O O Hf O O Hf Hf O O O Hf O O Hf Hf O Hf Hf Hf U O O O O O O O U O U O O Ti O O O U O Ti O O O O Ti O O Ti", "tags": "1100100101001000111011101110101010011110011010010110010101100001001110102121212121212111222222121111122122221112111121111112112222112222122121221111111111111111111111111111", "positions_angstrom": [[6.097, 3.76, 15.286], [4.226, 8.384, 10.071], [0.344, 5.976, 6.336], [9.718, 9.804, 5.525], [4.966, 1.67, 10.16], [4.152, 6.838, 8.023], [7.251, 0.693, 5.409], [10.445, 4.573, 12.07], [0.529, 8.757, 7.644], [9.128, 8.119, 13.628], [0.458, 9.596, 9.016], [3.5, 6.407, 6.596], [3.608, 4.585, 11.753], [6.832, 5.11, 6.886], [0.654, 3.058, 8.068], [5.507, 4.121, 6.755], [6.959, 0.022, 9.859], [10.312, 8.431, 10.956], [7.89, 5.54, 9.256], [6.113, 8.684, 8.029], [2.875, 2.044, 8.774], [4.215, 2.81, 9.311], [8.159, 6.446, 10.54], [4.323, 5.068, 6.139], [0.754, 3.221, 18.454], [3.674, 7.628, 11.458], [3.176, 6.107, 11.349], [5.189, 3.599, 8.263], [1.288, 2.051, 9.141], [5.562, 2.706, 5.883], [8.994, 8.914, 15.011], [8.28, 10.356, 7.612], [1.549, 5.769, 19.121], [6.818, 10.139, 8.296], [4.544, 0.043, 5.493], [6.154, 0.946, 10.942], [10.347, 4.253, 17.474], [9.798, 0.808, 15.999], [9.566, 9.447, 9.902], [5.759, 1.071, 6.046], [3.595, 9.379, 7.643], [5.03, 7.562, 12.362], [8.554, 4.005, 13.821], [9.48, 6.137, 7.266], [6.985, 2.128, 11.703], [8.721, 3.647, 7.616], [3.735, 7.748, 5.634], [10.162, 8.772, 12.524], [0.486, 8.895, 6.009], [0.965, 2.443, 10.704], [7.955, 5.498, 11.85], [1.92, 6.02, 6.814], [4.563, 8.34, 8.447], [2.702, 6.616, 14.351], [1.916, 9.595, 5.565], [3.695, 3.954, 10.279], [0.292, 7.362, 5.44], [2.639, 8.211, 14.026], [9.182, 5.179, 12.885], [8.717, 0.44, 6.141], [3.476, 9.358, 6.015], [0.119, 4.393, 5.858], [10.071, 3.192, 6.852], [0.899, 3.246, 12.17], [9.642, 1.796, 6.139], [0.574, 0.648, 8.64], [2.595, 8.418, 12.401], [5.718, 10.327, 12.016], [7.237, 1.266, 17.292], [8.234, 5.179, 7.753], [7.146, 7.686, 10.456], [5.866, 0.78, 7.642], [6.747, 5.924, 23.064], [6.682, 5.793, 17.278], [4.998, 7.037, 22.773], [8.541, 4.267, 20.424], [6.745, 4.551, 24.536], [5.094, 4.316, 20.4], [1.499, 3.26, 24.164], [10.362, 0.516, 20.96], [3.248, 4.551, 24.535], [6.81, 0.363, 20.936], [8.498, 8.51, 24.16], [3.359, 1.531, 18.686], [1.5, 9.765, 22.578], [8.635, 2.726, 19.073], [1.512, 9.704, 20.516], [5.059, 0.552, 19.068], [3.246, 5.924, 23.062], [3.247, 9.801, 24.536], [10.248, 0.677, 23.06], [10.248, 4.553, 24.537], [3.248, 2.11, 24.591], [6.748, 7.36, 24.589], [3.21, 7.033, 19.232], [1.499, 4.515, 22.58], [1.555, 4.264, 20.412], [3.214, 8.384, 20.759], [8.496, 7.672, 19.154], [3.187, 0.432, 20.858], [6.842, 5.624, 20.492], [8.496, 4.515, 22.581], [8.498, 3.26, 24.164], [10.356, 3.08, 20.794], [10.248, 2.112, 24.588], [3.247, 7.36, 24.587], [4.998, 1.788, 22.774], [10.248, 7.363, 24.588], [9.543, 3.406, 16.354], [4.735, 5.635, 18.875], [7.114, 8.851, 17.286], [8.496, 9.765, 22.576], [1.459, 8.348, 18.979], [2.686, 7.384, 17.132], [9.514, 6.533, 13.731], [3.206, 3.136, 19.978], [8.497, 7.039, 22.773], [10.274, 8.44, 20.804], [6.813, 3.113, 20.816], [5.367, 4.351, 17.07], [10.167, 5.688, 20.945], [6.627, 8.385, 20.604], [10.347, 6.984, 19.358], [6.747, 0.674, 23.064], [3.133, 10.134, 17.296], [5.572, 3.172, 18.704], [10.247, 9.803, 24.53], [1.499, 8.51, 24.16], [4.997, 9.762, 22.579], [1.499, 1.792, 22.773], [8.424, 9.332, 20.509], [6.899, 1.616, 19.302], [4.999, 4.513, 22.578], [6.748, 2.11, 24.59], [6.748, 9.801, 24.535], [4.998, 8.508, 24.162], [3.857, 9.111, 14.579], [8.497, 1.791, 22.772], [3.247, 0.674, 23.064], [6.556, 7.095, 18.76], [1.497, 7.04, 22.772], [4.951, 9.538, 20.456], [10.247, 5.925, 23.064], [4.999, 3.259, 24.162], [6.453, 3.075, 13.488], [10.184, 8.825, 17.245], [1.271, 8.744, 10.19], [2.395, 3.788, 12.51], [3.589, 4.852, 16.446], [3.291, 5.572, 20.958], [4.859, 1.935, 13.651], [9.712, 6.951, 10.666], [8.124, 10.229, 16.423], [9.43, 5.139, 18.562], [1.387, 9.454, 16.897], [1.336, 8.678, 14.942], [1.332, 0.623, 18.853], [2.332, 5.997, 16.041], [8.729, 0.235, 19.073], [3.935, 2.149, 16.928], [5.016, 4.411, 12.55], [4.1, 0.614, 15.277], [2.279, 0.799, 15.129], [6.368, 8.599, 11.845], [0.709, 5.31, 16.584], [0.255, 2.403, 13.422], [7.632, 8.3, 13.037], [4.856, 8.218, 18.825], [10.184, 1.709, 19.475], [7.886, 1.653, 14.441], [5.853, 0.142, 15.473], [9.484, 2.406, 14.813]]}, "structure_after_r2SCAN": {"cell_angstrom": [10.5, 10.5, 30.0], "elements": "O O Si O O O O O O Si Si Si Si O O Si O Si O O O Si Si O O Si O O Si O O O O Si O Si Si O O Si O O O O O O O O Si O O O Si O O O O Si Si Si Si O Si Si O O O O O Si O O Hf O O Hf O Hf Hf O O O Hf Hf O O Hf O Hf O Hf O O O Hf O Hf O O O O O Hf O O O O O O O O O O O O O O O O Hf O O Hf Hf O O O Hf O O Hf Hf O O O Hf O O Hf Hf O Hf Hf Hf U O O O O O O O U O U O O Ti O O O U O Ti O O O O Ti O O Ti", "tags": "1100100101001000111011101110101010011110011010010110010101100001001110102121212121212111222222121111122122221112111121111112112222112222122121221111111111111111111111111111", "positions_angstrom": [[6.49, 4.006, 15.111], [4.302, 8.42, 10.063], [0.344, 5.976, 6.336], [9.718, 9.804, 5.525], [4.998, 1.709, 10.218], [4.152, 6.838, 8.023], [7.251, 0.693, 5.409], [10.661, 4.634, 11.989], [0.529, 8.757, 7.644], [9.301, 8.162, 13.626], [0.458, 9.596, 9.016], [3.5, 6.407, 6.596], [3.762, 4.619, 11.702], [6.832, 5.11, 6.886], [0.654, 3.058, 8.068], [5.507, 4.121, 6.755], [6.954, 0.003, 9.864], [10.379, 8.438, 10.945], [7.926, 5.525, 9.274], [6.113, 8.684, 8.029], [2.92, 2.019, 8.737], [4.235, 2.802, 9.31], [8.235, 6.439, 10.545], [4.323, 5.068, 6.139], [1.248, 3.418, 18.301], [3.828, 7.669, 11.452], [3.326, 6.153, 11.35], [5.189, 3.599, 8.263], [1.332, 2.043, 9.104], [5.562, 2.706, 5.883], [9.211, 8.965, 15.005], [8.28, 10.356, 7.612], [2.078, 5.999, 18.943], [6.818, 10.139, 8.296], [4.544, 0.043, 5.493], [6.215, 0.978, 10.952], [10.798, 4.422, 17.34], [10.208, 0.918, 15.864], [9.578, 9.434, 9.914], [5.759, 1.071, 6.046], [3.595, 9.379, 7.643], [5.185, 7.605, 12.358], [8.872, 4.057, 13.786], [9.48, 6.137, 7.266], [7.158, 2.141, 11.621], [8.721, 3.647, 7.616], [3.735, 7.748, 5.634], [10.301, 8.82, 12.504], [0.486, 8.895, 6.009], [1.095, 2.469, 10.669], [8.108, 5.473, 11.867], [1.92, 6.02, 6.814], [4.563, 8.34, 8.447], [3.012, 6.738, 14.248], [1.916, 9.595, 5.565], [3.7, 3.981, 10.23], [0.292, 7.362, 5.44], [2.882, 8.334, 13.968], [9.422, 5.242, 12.831], [8.717, 0.44, 6.141], [3.476, 9.358, 6.015], [0.119, 4.393, 5.858], [10.071, 3.192, 6.852], [1.099, 3.295, 12.103], [9.642, 1.796, 6.139], [0.574, 0.648, 8.64], [2.788, 8.542, 12.356], [5.841, 10.376, 12.069], [7.663, 1.51, 17.131], [8.234, 5.179, 7.753], [7.239, 7.689, 10.48], [5.866, 0.78, 7.642], [7.299, 6.193, 22.904], [7.247, 6.123, 17.09], [5.551, 7.307, 22.613], [9.072, 4.513, 20.292], [7.298, 4.82, 24.376], [5.642, 4.576, 20.242], [2.052, 3.53, 24.004], [10.857, 0.75, 20.801], [3.801, 4.821, 24.375], [7.366, 0.615, 20.777], [9.051, 8.78, 24.0], [3.808, 1.732, 18.62], [2.053, 10.035, 22.417], [9.153, 2.956, 18.957], [2.021, 9.936, 20.371], [5.57, 0.835, 18.959], [3.799, 6.193, 22.901], [3.8, 10.07, 24.376], [10.8, 0.947, 22.9], [10.8, 4.823, 24.377], [3.801, 2.38, 24.43], [7.301, 7.63, 24.429], [3.734, 7.283, 19.097], [2.052, 4.784, 22.42], [2.082, 4.53, 20.264], [3.728, 8.646, 20.623], [9.013, 7.87, 19.076], [3.694, 0.699, 20.679], [7.375, 5.872, 20.37], [9.049, 4.785, 22.421], [9.051, 3.529, 24.003], [10.896, 3.327, 20.653], [10.801, 2.382, 24.428], [3.8, 7.629, 24.426], [5.551, 2.058, 22.613], [10.801, 7.633, 24.428], [9.96, 3.552, 16.27], [5.296, 5.912, 18.716], [7.566, 9.088, 17.363], [9.049, 10.034, 22.416], [1.992, 8.58, 18.834], [3.12, 7.606, 16.961], [9.718, 6.584, 13.692], [3.742, 3.403, 19.808], [9.05, 7.309, 22.612], [10.814, 8.683, 20.638], [7.323, 3.358, 20.674], [5.942, 4.696, 16.936], [10.73, 5.934, 20.784], [7.142, 8.643, 20.463], [10.867, 7.228, 19.182], [7.3, 0.944, 22.903], [3.632, 10.244, 17.267], [6.159, 3.477, 18.513], [10.8, 10.073, 24.369], [2.052, 8.78, 24.0], [5.55, 10.031, 22.419], [2.052, 2.061, 22.613], [8.954, 9.582, 20.352], [7.404, 1.876, 19.154], [5.551, 4.782, 22.418], [7.301, 2.38, 24.429], [7.301, 10.071, 24.375], [5.551, 8.777, 24.002], [4.098, 9.215, 14.572], [9.05, 2.061, 22.612], [3.8, 0.944, 22.904], [7.071, 7.369, 18.629], [2.05, 7.31, 22.611], [5.477, 9.788, 20.305], [10.8, 6.195, 22.904], [5.551, 3.529, 24.002], [6.77, 3.222, 13.358], [10.659, 8.96, 17.169], [1.312, 8.756, 10.161], [2.58, 3.829, 12.506], [4.106, 5.056, 16.368], [3.833, 5.841, 20.785], [5.26, 2.04, 13.687], [9.789, 6.947, 10.68], [8.488, 10.426, 16.33], [9.933, 5.344, 18.436], [1.854, 9.615, 16.774], [1.574, 8.788, 14.862], [1.815, 0.842, 18.71], [2.788, 6.137, 15.954], [9.235, 0.453, 18.867], [4.396, 2.229, 16.814], [5.212, 4.422, 12.408], [4.497, 0.685, 15.288], [2.614, 0.826, 15.216], [6.521, 8.656, 11.867], [1.156, 5.463, 16.441], [0.504, 2.424, 13.342], [7.795, 8.317, 13.05], [5.346, 8.477, 18.691], [10.7, 1.956, 19.33], [8.18, 1.745, 14.399], [6.248, 0.101, 15.452], [9.8, 2.496, 14.751]]}, "run_times": ["melt and quench of 2 cells with the learned potential PET-MAD, 64 runs (172 atoms): 2,239 to 7,518 s each on 4 vCPUs (AMD EPYC, Intel Xeon).", "r²SCAN relaxation, 127 runs (172 atoms): 419 to 7,161 s each on 16 vCPUs (AMD EPYC, Intel Xeon).", "HSE06 single point, 3 runs (172 atoms): 728 to 854 s each on 16 vCPUs (AMD EPYC)."]}